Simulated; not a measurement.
{"formula": "EuCd", "space_group": "Pm-3m", "property": "Mössbauer parameters", "of": {"nucleus": "151Eu"}, "method": {"name": "r²SCAN", "program": "dft", "known_error": "In our tests its isomer shifts missed 26 measured ones by 1.3 mm/s on average, of a range of 14."}, "notes": ["The parameters are for atoms at rest. Velocities are for the γ ray of 21.54 keV. The coupling is eQVzz, for the ground level's tabulated quadrupole moment Q of +903 mb (Stone, IAEA, INDC(NDS)-0833, 2021).", "The isomer shift is against EuF₃, from the density at the nucleus by a straight line that is fitted to the measured shifts of 26 sites. It spreads the shifts of Eu(II) about half as widely again as they are measured. For Eu(III) it has held only in oxides and a fluoride. Beside Cl and Br, r²SCAN left that ion partly divalent, and its shift 4 mm/s too low. We haven't compared this nucleus's calculated couplings with measured ones.", "Spin–orbit coupling is left out, which can move the gradients at and beside Eu. In our tests it moved some heavy elements' by next to nothing, and Bi's in Bi₂Se₃ by over half.", "The gradients are those of the magnetic state, whose order, uneven filling of the orbitals or slight distortion can give a site a gradient or an asymmetry that the structure's symmetry forbids.", "In a metal, Eu that is really trivalent or of intermediate valence can come out too nearly divalent, with a shift that is several mm/s too low.", "The remaining notes are on the crystal's structure and ground state.", "r²SCAN puts Eu's filled 4f levels too high, which narrows the gap of a compound of divalent Eu or closes it, and its volume can be 5% too small.", "r²SCAN can choose the wrong magnetic order in a metal."], "caution": "The crystal's structure or ground state is in some doubt; see the notes after the results.", "values": {"sites": {"Eu": {"isomer_shift_mm_per_s": -7.4, "quadrupole_coupling_mm_per_s": -1.59, "Vzz_1e21_V_per_m2": -1.26, "asymmetry": 0, "Vzz_axis": "along ⟨100⟩"}}}, "structure": {"cell": {"a": 3.907}, "sites": [["Eu", "1a", 0, 0, 0], ["Cd", "1b", 0.5, 0.5, 0.5]], "relaxed_in": "r²SCAN", "starting_structure": "a calculated one from the Materials Project"}, "ground_state": {"method": "r²SCAN", "program": "dft", "energy_above_hull_meV_per_atom": 0, "magnetic_order": "antiferromagnetic"}, "notes_on_the_results": {"notes": ["No hyperfine field is given, since in our tests at Eu and Gd its contact part was 3 to 8 times the whole measured field.", "The structure's symmetry would allow no gradient at Eu, but the magnetic order, or a distortion too slight to be shown, breaks that symmetry.", "The remaining notes are on the crystal's structure and ground state.", "In its magnetic order, a distortion strains the crystal by up to 1.5%, which is averaged out in the structure that is given."]}, "run_times": {"this_property": ["r²SCAN single point with electric field gradients, 2 runs (4 atoms, spin-polarised): 39 s (3,328 k-points) and 89 s (8,000 k-points) on 16 vCPUs (AMD EPYC)."]}}